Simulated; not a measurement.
{"formula": "Ta5NbPt2", "space_group": "P-4m2", "property": "relaxed structure and formation energy", "method": {"name": "r²SCAN", "program": "our DFT code", "known_error": "On alloys and other crystals with few anions or none in our tests, it missed measured formation enthalpies by 0.05 eV per atom and volumes by 1.5% on average. Its competing phases and elements may have used any of our builds. Put on one zero, their energies agreed within 0.13 meV per atom in nine of ten, but about one magnetic run in fifty ended in another state."}, "notes": ["A learned potential took the relaxation's first steps, and DFT finished it. No distortion of lower symmetry was looked for, except any that an order of spins or orbitals brings, so the crystal may be unstable against one.", "The values with spin–orbit coupling rest on a further run, with no atom moved. All the others leave it out. In our tests on six compounds, our DFT code and VASP differed by 0.01 eV per atom on average in the coupling's effect on the formation energy.", "The hull is built from a list of measured and predicted phases of these elements, in the same method. Most of those were relaxed by a learned potential and then loosely by DFT, which in a few left the potential's cell as it was.", "In our tests the cohesive energies of 22 transition metals missed by 0.4 eV per atom on average, and a compound carries its elements' errors in proportion.", "The states at the Fermi level are averaged over about 0.1 eV.", "A label such as Ta1 counts that element's sites, in the structure's order.", "The formation energy is relative to bcc Ta, bcc Nb and fcc Pt.", "Our list of phases has no other structure of this formula, so none was compared."], "structure": {"cell": {"a": 5.175, "c": 5.145}, "sites": [["Ta", "1a", 0, 0, 0], ["Ta", "4k", 0.2508, 0.5, 0.2532], ["Nb", "1d", 0, 0, 0.5], ["Pt", "2g", 0, 0.5, 0.7577]], "relaxed_in": "r²SCAN", "before_relaxation": {"source": "a calculated one from the Open Quantum Materials Database", "space_group": "P-4m2", "cell": {"a": 5.192, "c": 5.173}, "sites": [["Ta", "1a", 0, 0, 0], ["Ta", "4k", 0.2506, 0.5, 0.2501], ["Nb", "1d", 0, 0, 0.5], ["Pt", "2g", 0, 0.5, 0.7509]]}}, "values": {"formation_energy_eV_per_atom": -0.461, "energy_above_hull_meV_per_atom": 0, "cohesive_energy_eV_per_atom": 7.66, "band_gap_eV": 0.0, "states_at_fermi_level_per_eV_per_atom": 1.12, "unenhanced_sommerfeld_coefficient_mJ_per_K2_per_mol_of_atoms": 2.65, "density_g_per_cm3": 16.72, "volume_Å3_per_atom": 17.23, "magnetic_order": "none", "formation_energy_with_spin_orbit_eV_per_atom": -0.478, "band_gap_with_spin_orbit_eV": 0.0, "states_at_fermi_level_with_spin_orbit_per_eV_per_atom": 1.03, "dimensions_of_bonding": 3, "is_polar": false, "nearest_neighbours_Å": {"Ta–Nb": 2.57, "Ta–Ta": 2.58, "Ta–Pt": 2.86}, "neighbours": {"Ta1": "2 Nb at 2.57 Å (180° apart), 4 Pt at 2.87 Å and 8 Ta at 3.17 Å", "Ta2": "8 Ta (2 at 2.58 to 2.60 and 6 at 3.13 to 3.18 Å), 4 Pt (1 at 2.86, 2 at 2.89 and 1 at 2.90 Å) and 2 Nb at 3.16 Å", "Nb": "10 Ta (2 at 2.57 and 8 at 3.16 Å, the nearest two 180° apart) and 4 Pt at 2.91 Å", "Pt": "10 Ta at 2.86 to 2.90 Å and 2 Nb at 2.91 Å [icosahedron]"}, "lowest_mixture_of_other_formulas": [{"formula": "Ta3Pt", "space_group": "Pm-3n", "share_of_atoms": 0.5, "formation_energy_eV_per_atom": -0.46, "structure_is_by_analogy": true}, {"formula": "Ta2NbPt", "space_group": "P4_2/mmc", "share_of_atoms": 0.5, "formation_energy_eV_per_atom": -0.462, "structure_is_from": "OQMD"}], "energy_above_that_mixture_meV_per_atom": 0}, "notes_on_the_results": {"notes": ["The relaxed crystal is itself among the listed phases, one from OQMD.", "No lower state came from starting with parallel or opposed spins."]}, "run_times": {"relaxation_and_ground_state": ["The learned potential PET-MAD, first guess at the structure, which DFT may not use (8 atoms): 12 s on 4 vCPUs (AMD EPYC).", "Our DFT code, r²SCAN single point, 17 runs: from 10 s (8 atoms, 250 k-points, light settings) to 43 s (16 atoms, 128 k-points, spin-polarised, light settings) on 4 vCPUs (AMD EPYC), summing to 6.5 min.", "Our DFT code, r²SCAN single point (16 atoms, 128 k-points, spin-polarised, light settings): 20 s on 16 vCPUs (AMD EPYC).", "Our DFT code, r²SCAN relaxation (8 atoms, 250 k-points, 5 steps): 19 s on 4 vCPUs (AMD EPYC).", "Our DFT code, r²SCAN single point with band energies (8 atoms, 320 k-points, bands at 168 k-points): 29 s on 4 vCPUs (AMD EPYC).", "Our DFT code, r²SCAN single point with density of states (8 atoms, 128 k-points, 1,024-point k-mesh for the density of states): 24 s on 4 vCPUs (AMD EPYC).", "Our DFT code, r²SCAN+SOC single point with density of states (8 atoms, 128 k-points, 1,024-point k-mesh for the density of states): 21 s on 16 vCPUs (AMD EPYC).", "Together these used 42 vCPU-minutes."]}}